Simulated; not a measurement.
{"formula": "S2O5F2", "space_group": "P-42_1c", "property": "phonon spectrum", "method": {"name": "harmonic phonons by finite displacements in r²SCAN+rVV10", "program": "Our DFT code for the forces and phonopy 4.13 for the interpolation, with our own scripts for the force constants and sums", "known_error": "In our tests of r²SCAN, 11 of 136 crystals with a measured structure had an imaginary mode, and in 7 crystals whose lowest mode was at 20i to 73i cm⁻¹, VASP's lay within 9 cm⁻¹ of it."}, "notes": ["The LO–TO splitting is from Born charges and ε∞ found by perturbation theory in our DFT code with r²SCAN.", "The optical frequencies at Γ are without the shift of the longitudinal modes.", "The zone's boundary is listed only where a wave doubles the cell.", "The low modes, which move whole molecules or free atoms against one another, weren't tested against measurement.", "A negative frequency is an imaginary one.", "The remaining notes are on the crystal's structure and ground state.", "In a crystal of molecules, the gap in r²SCAN+rVV10 was typically 35 to 45% narrower than by G₀W₀ in our tests."], "caution": "Some of these results are doubtful; see the notes after them.", "values": {"has_imaginary_modes": null, "highest_frequency_cm-1": 1530, "optical_frequencies_at_gamma_cm-1": [19, 19, 29, 40, 40, 41, 55, 56, 56, 56, 64, 64, 72, 76, 76, 76, 80, 81, 81, 92, 94, 96, 96, 100, 101, 122, 122, 122, 122, 164, 167, 168, 171, 280, 282, 283, 285, 301, 301, 308, 308, 325, 325, 326, 330, 416, 416, 417, 417, 448, 451, 452, 453, 477, 477, 481, 481, 503, 505, 509, 511, 518, 518, 520, 520, 538, 538, 543, 543, 616, 618, 619, 625, 722, 725, 727, 738, 759, 759, 774, 774, 838, 838, 848, 848, 852, 854, 862, 878, 1231, 1231, 1238, 1238, 1253, 1255, 1255, 1271, 1476, 1476, 1486, 1486, 1492, 1492, 1511, 1515], "highest_longitudinal_frequency_at_gamma_cm-1": 1530, "frequencies_at_zone_boundary_cm-1": {"Z": [-17, -17, 31, 31, 33, 33, 38, 38, 49, 49, 50, 50, 59, 59, 68, 68, 74, 74, 76, 76, 82, 82, 93, 93, 97, 97, 102, 102, 122, 122, 122, 122, 165, 165, 170, 170, 280, 280, 284, 284, 301, 301, 308, 308, 325, 325, 328, 328, 416, 416, 417, 417, 449, 449, 456, 456, 478, 478, 480, 480, 503, 503, 510, 510, 519, 519, 519, 519, 539, 539, 542, 542, 616, 616, 623, 623, 725, 725, 735, 735, 764, 764, 768, 768, 840, 840, 845, 845, 853, 853, 876, 876, 1231, 1231, 1237, 1237, 1253, 1253, 1265, 1265, 1478, 1478, 1485, 1485, 1499, 1499, 1525, 1525], "M": [23, 23, 35, 35, 41, 41, 42, 42, 43, 43, 50, 50, 56, 56, 62, 62, 77, 77, 78, 78, 84, 84, 93, 93, 94, 94, 95, 95, 114, 114, 128, 128, 166, 166, 171, 171, 282, 282, 283, 283, 302, 302, 307, 307, 326, 326, 326, 326, 416, 416, 419, 419, 450, 450, 452, 452, 478, 478, 481, 481, 505, 505, 507, 507, 510, 510, 533, 533, 541, 541, 556, 556, 617, 617, 622, 622, 724, 724, 728, 728, 764, 764, 778, 778, 841, 841, 857, 857, 859, 859, 872, 872, 1235, 1235, 1253, 1253, 1253, 1253, 1258, 1258, 1482, 1482, 1489, 1489, 1492, 1492, 1504, 1504], "X": [26, 26, 31, 31, 37, 37, 38, 38, 48, 48, 51, 51, 57, 57, 65, 65, 69, 69, 75, 75, 84, 84, 92, 92, 97, 97, 104, 104, 119, 119, 121, 121, 167, 167, 170, 170, 282, 282, 283, 283, 303, 303, 306, 306, 325, 325, 327, 327, 417, 417, 418, 418, 450, 450, 452, 452, 478, 478, 481, 481, 505, 505, 506, 506, 520, 520, 534, 534, 540, 540, 549, 549, 618, 618, 620, 620, 724, 724, 728, 728, 763, 763, 794, 794, 838, 838, 851, 851, 859, 859, 873, 873, 1234, 1234, 1244, 1244, 1254, 1254, 1265, 1265, 1482, 1482, 1488, 1488, 1491, 1491, 1508, 1508], "R": [26, 26, 26, 26, 37, 37, 44, 44, 46, 46, 52, 52, 57, 57, 62, 62, 74, 74, 78, 78, 81, 81, 89, 89, 100, 100, 102, 102, 119, 119, 121, 121, 168, 168, 170, 170, 282, 282, 283, 283, 304, 304, 305, 305, 326, 326, 326, 326, 417, 417, 417, 417, 451, 451, 451, 451, 479, 479, 480, 480, 505, 505, 506, 506, 523, 523, 532, 532, 541, 541, 544, 544, 619, 619, 619, 619, 725, 725, 727, 727, 773, 773, 780, 780, 841, 841, 847, 847, 860, 860, 870, 870, 1235, 1235, 1241, 1241, 1257, 1257, 1260, 1260, 1482, 1482, 1486, 1486, 1501, 1501, 1506, 1506], "A": [26, 26, 27, 27, 44, 44, 44, 44, 49, 49, 50, 50, 63, 63, 63, 63, 65, 65, 78, 78, 86, 86, 93, 93, 94, 94, 94, 94, 113, 113, 130, 130, 169, 169, 169, 169, 282, 282, 282, 282, 302, 302, 307, 307, 326, 326, 326, 326, 416, 416, 419, 419, 451, 451, 451, 451, 479, 479, 480, 480, 506, 506, 506, 506, 510, 510, 533, 533, 543, 543, 554, 554, 619, 619, 619, 619, 726, 726, 726, 726, 766, 766, 776, 776, 849, 849, 859, 859, 859, 859, 861, 861, 1239, 1239, 1248, 1248, 1255, 1255, 1255, 1255, 1485, 1485, 1488, 1488, 1499, 1499, 1499, 1499]}, "dispersion_cm-1": {"(ζ, 0, 0)": {"ζ = 0": [0, 0, 0, 19, 20, 29, 40, 40, 41, 55, 56, 56, 56, 64, 64, 72, 76, 76, 76, 80, "…", 1486, 1492, 1492, 1511, 1515], "ζ = 1/4*": [18, 21, 23, 26, 28, 34, 38, 40, 49, 49, 50, 53, 53, 61, 67, "…", 1487, 1491, 1492, 1509, 1512], "ζ = 1/2": [26, 26, 31, 31, 37, 37, 38, 38, 48, 48, 51, 51, 57, 57, 65, 65, 69, 69, 75, 75, 84, 84, 92, 92, 97, 97, 104, 104, 119, 119, "…", 1265, 1265, 1481, 1481, 1488, 1488, 1491, 1491, 1508, 1508]}, "(ζ, ζ, 0)": {"ζ = 0": [0, 0, 0, 19, 20, 29, 40, 40, 41, 55, 56, 56, 56, 64, 64, 72, 76, 76, 76, 80, "…", 1486, 1492, 1492, 1511, 1515], "ζ = 1/4*": [23, 26, 26, 28, 32, 38, 42, 45, 48, 48, 50, 53, 54, 57, 61, "…", 1488, 1491, 1492, 1507, 1510], "ζ = 1/2": [23, 23, 35, 35, 41, 41, 42, 42, 43, 43, 49, 49, 56, 56, 62, 62, 77, 77, 78, 78, 84, 84, 93, 93, 94, 94, 95, 95, 114, 114, "…", 1258, 1258, 1482, 1482, 1489, 1489, 1492, 1492, 1504, 1504]}, "(0, 0, ζ)": {"ζ = 0": [0, 0, 0, 19, 19, 32, 40, 40, 41, 55, 56, 56, 56, 64, 64, 72, 76, 76, 76, 80, 81, 81, 92, "…", 1486, 1486, 1492, 1511, 1515, 1530], "ζ = 1/4*": [-7, -7, 19, 19, 25, 32, 38, 43, 43, 52, 52, 56, 58, 65, 65, 68, 73, 75, 75, 80, 82, 82, "…", 1485, 1485, 1494, 1506, 1520, 1529], "ζ = 1/2": [-17, -17, 31, 31, 33, 33, 38, 38, 49, 49, 50, 50, 59, 59, 68, 68, 74, 74, 77, 77, 82, 82, 93, 93, 97, 97, 102, 102, 122, 122, "…", 1265, 1265, 1478, 1478, 1485, 1485, 1499, 1499, 1525, 1525]}}, "density_of_states": {"bin_width_cm-1": 100, "percent_of_modes": [25, 9, 4, 7, 11, 11, 4, 7, 8, 0, 0, 0, 7, 0, 5, 2], "percent_imaginary": 0.2}, "mean_frequency_cm-1": null, "zero_point_energy_meV_per_atom": null, "vibrational_entropy_J_per_K_mol_atoms": null, "isochoric_heat_capacity_J_per_K_mol_atoms": null}, "structure": {"cell": {"a": 7.412, "c": 9.089}, "sites": [["S", "8e", 0.0789, 0.3247, 0.1373], ["O", "4d", 0, 0.5, 0.2226], ["O", "8e", 0.0268, 0.7105, 0.0115], ["O", "8e", 0.1155, 0.2004, 0.2505], ["F", "8e", 0.0943, 0.2407, 0.585]], "relaxed_in": "r²SCAN+rVV10", "starting_structure": "a measured one from the Crystallography Open Database"}, "ground_state": {"method": "r²SCAN+rVV10", "program": "our DFT code", "energy_above_hull_meV_per_atom": 0, "magnetic_order": "none"}, "notes_on_the_results": {"notes": ["The force constants are from frozen waves at 6 distinct wavevectors, on a superlattice that is at least 14 Å across. One more wave was calculated, where the interpolation was imaginary. One further wave was calculated apart, and the interpolation doesn't use it.", "It isn't settled whether any mode is imaginary. The lowest calculated mode is 17i cm⁻¹ at Z. That mode's stiffness is within the calculation's noise of zero. It has 60% of its kinetic energy on O, 22% on F and 17% on S. O moves furthest.", "The sums over the modes don't count as values, since they need every mode to be real, which is in doubt. With every imaginary mode, which is 0.2% of all, taken as a real one of the same size, the sums over the zone give a mean frequency of 514 cm⁻¹, a zero-point energy of 95.6 meV per atom, and at 298 K an entropy of 22.1 and a heat capacity of 16.0 J/(K·mol of atoms). The lowest gap in the spectrum runs from 105 to 113 cm⁻¹.", "The dispersion's lines are in the reciprocal axes of the conventional cell, and run from Γ up to the wave that doubles the primitive cell. A point with * is interpolated, which is least sure for the lowest branches, and can make a real mode imaginary. At ζ = 0 the longitudinal modes have their shift for that direction. Here the interpolation may well make the lowest modes too soft. Only the lowest and the highest modes are listed, and … stands for the rest."]}, "run_times": {"this_property": ["Our DFT code, r²SCAN+rVV10 single point, 3 runs (36 atoms): from 33 s (3×3×3 k-mesh) to 59 s (36 k-points) on 4 vCPUs (Intel Xeon), summing to 2.2 min.", "Our DFT code, r²SCAN+rVV10 single point, 179 runs: from 8 s (36 atoms, 32 k-points) to 2.6 min (144 atoms, 9 k-points) on 16 vCPUs, summing to 2.1 h.", "Our DFT code, r²SCAN DFPT permittivity and Born charges with their ground state (36 atoms, 3×3×3 k-mesh, further k-points of its own for the field's response): 33 s on 4 vCPUs (AMD EPYC 9R45).", "phonopy, phonon spectrum and thermal properties from given force constants (36 atoms): 14 s on 4 vCPUs (Intel Xeon).", "phonopy, phonon density of states from given force constants (36 atoms): 4 s on 4 vCPUs (Intel Xeon).", "phonopy, phonon dispersion from given force constants (36 atoms): 4 s on 4 vCPUs (Intel Xeon).", "Together these used 33 vCPU-hours."]}}